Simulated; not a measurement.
{"formula": "KIn2WF8", "space_group": "C2/m", "property": "refractive index and optical absorption", "method": {"name": "r²SCAN+U by independent particles, moved to HSE06's gap, without excitons, local fields, phonons or spin–orbit coupling", "program": "dft", "known_error": "We have no test on magnets, and in our tests on 54 other crystals with direct gaps over 1.2 eV, it missed the refractive index measured below the gap by 3% on average."}, "notes": ["Spin–orbit coupling, which is left out, may change the gap and this spectrum.", "The onsets share the error of HSE06's gap. In our one test on a magnet of a 4d or 5d metal HSE06's gap was about 2 eV wider than the measured one, and in 44 magnetic insulators of 3d metals it missed by 0.7 eV on average.", "The remaining notes are on the crystal's structure and ground state.", "The gap in r²SCAN+U may be too narrow, but a U on Mo or W can also open a gap in a crystal that is really a metal.", "The magnetic orders were compared without spin–orbit coupling, which is strong on W, and can change which is lowest.", "r²SCAN+U can choose the wrong magnetic order, or give one to a crystal that really has none."], "caution": "Some of these results are doubtful; see the notes after them.", "structure": {"cell": {"a": 7.874, "b": 7.783, "c": 6.857, "beta": 97.63}, "sites": [["K", "2a", 0, 0, 0], ["In", "4i", 0.4874, 0, 0.7317], ["W", "2c", 0, 0, 0.5], ["F", "4g", 0, 0.3397, 0], ["F", "4i", 0.2034, 0, 0.721], ["F", "8j", 0.1065, 0.1747, 0.3531]], "relaxed_in": "r²SCAN+U (U = 3 eV on W)", "starting_structure": "a calculated one from the Alexandria database"}, "values": {"refractive_index_at_long_wavelengths": 2.3, "electronic_permittivity": 5.96, "refractive_index_at_589_nm": 1.17, "refractive_index_at_589_nm_by_polarisation": {"along c": 0.11, "along b": 1.69, "perpendicular to the bc plane": 1.71}, "birefringence_at_long_wavelengths": 1.762, "birefringence_at_589_nm": 1.603, "abbe_number": null, "onset_of_direct_absorption_at_1_per_μm_eV": 1.09, "onset_above_band_gap_eV": 0.08, "onset_of_direct_absorption_at_10_per_μm_eV": 1.09, "direct_absorption_at_589_nm_per_μm": 5.2, "efficiency_of_an_ideal_solar_cell_0.5_μm_thick_by_direct_absorption_percent": 26.8}, "ground_state": {"method": "r²SCAN+U", "program": "dft", "energy_above_hull_meV_per_atom": 175, "magnetic_order": "antiferromagnetic", "kind_of_order_is_decided_in_this_method": false}, "notes_on_the_results": {"notes": ["Every transition is moved up by 0.40 eV, which makes the least direct gap 1.09 eV, as in HSE06. The band gap in HSE06 is 1.00 eV, and without phonons nothing is absorbed between the two.", "The transition across r²SCAN+U's least direct gap is weak: its Kane energy 2|p|²/m is 0.77 eV, as a mean over polarisations. No transition at that point up to 3.0 eV higher has a mean Kane energy of 1 eV. But absorption is strong just above that gap, so the transition across the least direct gap doesn't describe the edge.", "Up to 8 eV, the mean ε₂, smoothed by 0.1 eV, has 7 peaks, of which the lowest in energy and the most prominent are 18 at 1.1 eV, 2.0 at 3.2 eV, 2.0 at 4.8 eV and 2.3 at 7.3 eV.", "Light of 589 nm lies above the direct gap, so the index there is the real part of a complex one, which we haven't tested and which can change fast with the wavelength. The mean index rises by 0.2737 from 656 to 486 nm, for an Abbe number of 0.6, which doesn't count, since the crystal absorbs at or near those wavelengths.", "The mean indices, the absorption, its onsets and the efficiency are from n and k averaged over the three principal polarisations, whose permittivities are the eigenvalues of the complex tensor. The electronic permittivity is the mean of those eigenvalues in the static limit, and so needn't be the mean index squared. At 589 nm the three polarisations have indices of 0.11, 1.69 and 1.71, and coefficients 4πk/λ of 15, 0.05 and 0.63 per μm. Where the polarisations differ much, a real film or powder can be far from their mean, depending on its grains' size and orientation. For the first polarisation, ε₁ is negative, and a flat face would reflect 75% of the light, so the coefficient says how fast light dies away inside the crystal, and not how much of a beam is absorbed. Strong transitions at lower photon energies push at least one polarisation's ε₁ near or below zero there. Local fields and those transitions' lifetimes would move and weaken that resonance, so the values at this wavelength are only rough.", "Sunlight (AM1.5G) offers 48.1 mA/cm² above the band gap of 1.00 eV, of which a film 500 nm thick on a mirror, with no reflection at its front, absorbs 41.1 by direct transitions. With only the radiative loss of a perfect absorber with that gap, a film's efficiency would be 26.8%.", "Part of the solar current comes from photon energies at which a polarisation has a negative ε₁, and a flat face would reflect over 90% of its light. Leaving those k out would lower the efficiency from 26.8 to 20.8%.", "A first run for the transitions at the least direct gap, which isn't listed, settled in another electronic state. It was repeated from the ground state's saved density, and its time includes finding that density again. That density is from an SCF without the optical output, with a smearing of 0.05 eV, starting moments of up to 0.92 μB (the ground state's reach 0.92) and the setting mixing: {algorithm: broyden, beta: 0.15}, after 2 other starts had missed the state. The listed iterations are the optical run's alone. In a magnet one shift for all transitions is crude, and those within an ion's own shell, which colour many such crystals, are missing. If p, d or f levels of W form a band edge, spin–orbit coupling mixes them, which can brighten a weak or forbidden transition, though not one that parity forbids.", "The remaining notes are on the crystal's structure and ground state.", "The crystal's relaxation began in space group P-1 with 12 atoms in the primitive cell, and ended within 0.03 Å of the higher symmetry of space group C2/m.", "Started from a learned potential's guess instead, DFT relaxes the crystal into another form, with space group P-1 and 20.39 Å³ per atom, which is 5 meV per atom lower, and which the energy above the hull doesn't count.", "The lowest calculated mixture of competing phases rests on the fitted energy of W, with which that metal's compounds are usually off by 0.1 eV for each of its atoms, and seldom by over 0.3. Alloys and other metal-rich compounds of W are left out in r²SCAN+U, and one of them might lower the mixture."]}, "run_times": {"this_property": ["HSE06 single point with band energies, 2 runs (24 atoms, 3×3×3 k-mesh, bands at 12 k-points, spin-polarised): 85 s to 3.3 min each on 16 vCPUs.", "PBEsol+U single point, 2 runs (24 atoms, 8 k-points, spin-polarised): 19 to 21 s each on 4 vCPUs (Intel Xeon).", "PBEsol+U search for the lowest filling of the orbitals (24 atoms, 8 k-points, spin-polarised, light settings): 2.1 min on 4 vCPUs (Intel Xeon).", "r²SCAN+U single point with independent-particle optics (24 atoms, 100 k-points, 199 bands, k·p interpolation between the k-points, spin-polarised): 3.2 min on 16 vCPUs (Intel Xeon).", "r²SCAN+U single point with independent-particle optics (24 atoms, 100 k-points, 1 k-point for the optics, 43 empty bands, spin-polarised): 9.1 min on 16 vCPUs (Intel Xeon).", "Together these used 4.7 vCPU-hours."]}}